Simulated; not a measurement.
{"formula": "Ra2CdB6O12", "space_group": "R-3", "property": "electric field gradients and quadrupole couplings", "method": {"name": "r²SCAN", "program": "dft", "known_error": "In our tests on 74 crystals, 83 quadrupole couplings of various elements lay typically 10% from the measured ones, and within 25% four times in five, though small ones can be far off."}, "notes": ["The gradients are for atoms at rest. Vzz is the tensor's principal value of largest size. A coupling is the size of eQVzz/h, for the isotope's tabulated quadrupole moment Q (Stone, IAEA, INDC(NDS)-0833, 2021). A site's number counts its element's sites in the structure's order.", "We haven't compared a gradient at Ra with measurement, so the known error doesn't cover it.", "The values leave out spin–orbit coupling.", "The remaining notes are on the crystal's structure and ground state.", "Nearly all the compounds of Ra from which the hull is built are copies of like elements' compounds, so a missing competing phase is likelier than usual.", "The gap in r²SCAN is typically 20 to 30% too narrow, by our tests."], "structure": {"cell": {"a": 7.268, "c": 17.393}, "sites": [["Ra", "6c", 0, 0, 0.2121], ["Cd", "3a", 0, 0, 0], ["B", "18f", 0.0511, 0.2172, 0.5868], ["O", "18f", 0.009, 0.7578, 0.0845], ["O", "18f", 0.0484, 0.2089, 0.4113]], "relaxed_in": "r²SCAN", "starting_structure": "a guess, made by putting other elements into another crystal's structure, with its cell estimated from like compounds, by learned potentials and a fit to DFT's volumes"}, "values": {"sites": {"Ra": {"Vzz_1e21_V_per_m2": 22.0, "asymmetry": 0.0}, "Cd": {"Vzz_1e21_V_per_m2": -4.12, "asymmetry": 0.0}, "B": {"Vzz_1e21_V_per_m2": 2.56, "asymmetry": 0.65, "Vzz_axis": "along c", "isotope": "11B", "quadrupole_coupling_size_MHz": 2.51, "highest_NQR_line_MHz": 1.34}, "O1": {"Vzz_1e21_V_per_m2": -6.69, "asymmetry": 0.32, "isotope": "17O", "quadrupole_coupling_size_MHz": 4.14, "highest_NQR_line_MHz": 1.22}, "O2": {"Vzz_1e21_V_per_m2": 7.8, "asymmetry": 0.48, "isotope": "17O", "quadrupole_coupling_size_MHz": 4.83, "highest_NQR_line_MHz": 1.39}}}, "ground_state": {"method": "r²SCAN", "program": "dft", "energy_above_hull_meV_per_atom": 0, "magnetic_order": "none"}, "notes_on_the_results": {"notes": ["By Löwdin's projections, B's p orbital along the axis of Vzz holds 0.54 electrons, and the two across it 0.63 each on average. These counts move charge from anions to cations, so they compare only between sites with like neighbours, and to about 0.03 electron. In our tests an imbalance of under 0.2 electron followed the gradient poorly."]}, "run_times": {"this_property": ["r²SCAN single point with electric field gradients (21 atoms, 162 k-points): 13 s on 16 vCPUs (Intel Xeon).", "r²SCAN single point (21 atoms, 162 k-points): 6 s on 16 vCPUs (AMD EPYC).", "Together these used 5.1 vCPU-minutes."]}}